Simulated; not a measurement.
{"property": "migration barrier of a dopant or an impurity", "host": "BAs", "host_structure": "zinc-blende", "guest": "Cr", "defect": "interstitial Cr", "charge": 0, "unpaired_electrons": 0, "choice_of_charge": "A rough first look in r²SCAN tried the charges +3, +2, +1 and 0. This one was taken as the lowest of those over part of the gap. It needn't be the stable one at a given Fermi level.", "definition": "The highest point of the lowest path that was found on which the guest can travel without end in at least one direction, counted from the defect's lowest form (a form is a relaxed local minimum), at a fixed charge and spin. As for diffusion in equilibrium, the path needn't pass through that form, though a guest that starts there has to get out of it first. The guest may take a host atom's site while that atom stays beside it (within 3.3 Å for the lowest form, unless the path has a lower one, and about 4.7 Å on the way, or 0.3 Å more in the larger cell). It leaves out the energy to form the defect, and any trapping at others.", "method": "Plane-wave PAW DFT in our DFT code, on the host's r²SCAN lattice, with the supercell fixed and all atoms free. Forms were relaxed from many starts and joined by climbing-image elastic bands, in r²SCAN at 420 eV, in 64 sites with 2×2×2 k-points. The search then went on from its low forms and hops in 216 sites with one mean-value k-point. In all it took 130 relaxations and 75 bands in r²SCAN. r²SCAN's barrier is from single points on the deciding structures, at 520 eV with 2×2×2 k-points. HSE06's adds to each of those the change from r²SCAN to HSE06 in the 64-site cell, where both relaxed the forms and the bands. HSE06 had no search of its own. The barrier has no spin polarisation. Single points at 420 eV, with the searches' k-points, then tested the lowest form and the highest saddle against r²SCAN's triplet and, if that lay under 2.5 eV above, against a start with opposite spins. Warnings about magnetism can come from those. There is no zero-point, thermal, spin–orbit or added dispersion term.", "known_errors": "Against measured barriers of interstitials, r²SCAN missed 13 in covalent semiconductors, mostly silicon, by 0.11 eV on average (at worst 0.75 too low); 5 of H, Li and He in TiO₂, SnO₂ and In₂O₃ by 0.42 eV on average (at worst 1.15 too low); and 10 loosely measured ones, most in nitrides, by 0.43 eV on average (at worst 1.15 too low). HSE06 did about as well. None was of a halogen or in HfO₂, ZrO₂ or Al₂O₃, and a measured barrier can include trapping or be along a harder direction. The search can miss a lower form or path. A second one, with other random starts and twice the effort, moved 3 of 97 barriers by over 0.1 eV. VASP, on the same structures, came within 0.02 eV of 18 r²SCAN barriers of closed-shell defects in hosts with a gap, on average, and 0.11 at worst.", "doubts": ["Some of these results are doubtful; see the notes after them."], "migration_barrier_eV": {"r2SCAN": 3.48, "HSE06": 3.49}, "r2SCAN_barrier_is_for_travel": "in all three dimensions", "directions": {"about": "These are r²SCAN's as relaxed, and those by extent count from form A. Directions and planes are in the conventional cell, and stand for their equivalents, which together may span more dimensions than one path does. All but the lowest had a lighter search, and so are upper bounds.", "r2SCAN_barriers_by_extent_of_travel_eV": {"in all three dimensions": 3.48}}, "path": {"about": "Structures and energies here are r²SCAN's as relaxed, before the final single points, and energies count from form A. A letter stands for all of a form's copies by symmetry, and a hop may be taken either way. Up to five of the lowest forms are listed, with those on the path. Other atoms than those named may lie well off their sites.", "forms": {"A": {"r2SCAN_energy_eV": 0.0, "is": "Cr between the sites. Nearest to the guest are 4 B at 2.08 to 2.10 Å and 6 As at 2.49 to 2.50 Å."}, "B": {"r2SCAN_energy_eV": 1.92, "is": "Cr between the sites. Nearest to the guest are 4 As at 2.21 to 2.22 Å and 6 B at 2.42 to 2.43 Å."}, "C": {"r2SCAN_energy_eV": 2.45, "is": "Cr on a site of B, with a displaced B atom 1.8 Å from it. Nearest to the guest are 1 B at 1.83 Å and 3 As at 2.24 to 2.26 Å."}}, "hops": [{"hop": 1, "between": ["A", "B"], "largest_moves": "Cr by 2.1 Å", "r2SCAN_energies_along_it_eV": [0.0, 0.8, 2.95, 3.48, 2.49, 1.92], "is_the_highest": true, "its_moments_or_occupations_change_on_the_way": true}], "a_sequence_of_hops_that_repeats": [1, 1], "at_the_highest_saddle": "Nearest to the guest are 1 B at 1.95 Å, 2 B at 2.18 to 2.33 Å and 3 As at 2.20 to 2.27 Å."}, "other_spins_with_energies_over_this_lowest_form": [{"unpaired_electrons": 4, "lowest_form_eV": {"r2SCAN": 0.45, "HSE06": 0.2}, "top_of_its_path_eV": {"r2SCAN": 1.86, "HSE06": 1.51}}, {"unpaired_electrons": 2, "lowest_form_eV": {"r2SCAN_in_the_smaller_cell": 0.48}, "top_of_its_path_eV": {"r2SCAN_in_the_smaller_cell": 2.58}}], "r2SCAN_as_relaxed_by_sites_in_the_supercell_eV": {"64": 3.51, "216": 3.48, "64, for the larger cell's form and saddle": 3.51}, "structures": {"about": "The cells are the host's r²SCAN ones. The atoms are those within 4.5 Å of the guest, in Å from it, as r²SCAN relaxed them. The saddle needn't lie beside the lowest form.", "space_group": "F-43m (216)", "conventional_cell_ang": [[4.784, 0.0, 0.0], [0.0, 4.784, 0.0], [0.0, 0.0, 4.784]], "supercell_ang": [[0.0, -14.351, 0.0], [-14.351, 0.0, 0.0], [0.0, 0.0, -14.351]], "lowest_form": ["Cr 0.00 0.00 0.00", "B -1.20 1.20 -1.20", "B -1.21 -1.22 1.22", "B 1.22 -1.21 -1.21", "B 1.21 1.21 1.22", "As -2.49 0.00 0.00", "As 0.01 -0.01 -2.49", "As 0.01 2.49 0.01", "As 2.49 0.00 0.00", "As 0.00 0.00 2.50", "As 0.00 -2.50 0.00", "B -3.60 1.21 1.22", "B -3.61 -1.22 -1.21", "B -1.21 -1.22 -3.61", "B 1.22 1.21 -3.61", "B -1.21 3.61 1.22", "B 1.22 3.61 -1.21", "B -1.21 -3.61 -1.21", "B -1.21 1.21 3.62", "B 3.62 1.21 -1.21", "B 3.61 -1.22 1.22", "B 1.22 -3.61 1.22", "B 1.22 -1.22 3.61", "As -2.39 2.39 -2.39", "As -2.39 -2.40 -2.39", "As -2.39 2.39 2.40", "As -2.39 -2.40 2.40", "As 2.40 2.39 -2.39", "As 2.40 -2.40 -2.39", "As 2.40 2.39 2.40", "As 2.40 -2.40 2.40"], "highest_saddle": ["Cr 0.00 0.00 0.00", "B 0.31 1.91 0.25", "B -2.10 -0.45 0.36", "As -1.07 0.67 1.80", "As 1.86 0.62 -1.13", "As -0.83 -1.87 -0.99", "B 0.49 -0.53 -2.21", "As 1.55 -1.69 1.37", "B 0.34 -0.50 2.69", "B 2.88 -0.54 0.20", "B 0.39 -2.99 0.23", "As -0.83 3.12 -0.96", "As -3.23 0.70 -0.92", "As -0.79 0.68 -3.32", "B -2.01 1.88 -2.13", "As 1.54 3.07 1.45", "As -3.24 -1.73 1.46", "B -2.13 2.00 2.78", "B 2.85 1.95 -2.22", "As 1.60 -1.75 -3.38", "B -2.05 -2.94 -2.18", "As 1.57 0.69 3.84", "B 2.76 1.87 2.63", "As 3.98 0.68 1.44", "As -0.82 -1.73 3.85", "B -2.02 -2.91 2.64", "As -0.82 -4.13 1.45", "As 4.03 -1.75 -0.97"]}, "notes_on_the_results": {"doubts": ["At the highest saddle the closed shell isn't the lowest electronic state. With opposite spins free to part, and no net moment, a single point is lower in r²SCAN by 0.62 eV; in HSE06, on r²SCAN's structure in the smaller cell, by 0.61 eV; in HSE06, at its own highest saddle in the smaller cell, by 0.59 eV. In r²SCAN a state with two unpaired electrons is 0.86 eV lower than the closed shell. The barrier as calculated is the closed shell's, and so may be too high.", "If the spin changes on the way, to 4 unpaired electrons, the barrier in r²SCAN could be as low as 1.86 eV. The crossing between the spins wasn't calculated.", "If the spin changes on the way, to 4 unpaired electrons, the barrier in HSE06 could be as low as 1.51 eV. The crossing between the spins wasn't calculated.", "If the spin changes on the way, to 2 unpaired electrons, the barrier in r²SCAN in the smaller cell could be as low as 2.58 eV. The crossing between the spins wasn't calculated."]}, "warnings_in_any_run_including_those_set_aside": {"cutoff_below_recommended": "The cutoff of 420 eV is below the recommended 500 eV.", "changed_orbitals": "An atom's p, d or f electrons moved to other orbitals or atoms between two SCF runs.", "neb_electronic_states": "The barrier may be based on energies from two different electronic states.", "neb_end_point": "The last end point has a residual force of 0.0738 eV/Å, so the barrier from this end point is underestimated.", "band_order_not_read": "Two electronic states cross at the path's highest point.", "lost_moment": "An atom or the cell lost its initial magnetic moment."}, "run_times": ["a first look at one charge, with several r²SCAN relaxations side by side, in our DFT code (65 atoms): 1,408 s on 16 vCPUs (AMD EPYC).", "a stretch of the search, which is many r²SCAN relaxations and elastic bands, in our DFT code, 9 runs (65 to 217 atoms): 572 to 7,293 s each on 16 vCPUs (AMD EPYC).", "r²SCAN single point, in our DFT code, 12 runs (65 atoms): 13 to 43 s each on 16 vCPUs (AMD EPYC).", "r²SCAN single point, at the higher cutoff and on the finer mesh, in our DFT code, 4 runs (217 atoms): 289 to 521 s each on 16 vCPUs (AMD EPYC).", "relaxations in r²SCAN and then in HSE06, in our DFT code, 2 runs (65 atoms): 166 to 300 s each on 16 vCPUs (AMD EPYC).", "elastic bands in r²SCAN and then in HSE06, with their ends' relaxations, in our DFT code, 2 runs (65 atoms): 1,211 to 1,486 s each on 16 vCPUs (AMD EPYC).", "HSE06 single point, in our DFT code, 2 runs (65 atoms): 156 to 362 s each on 16 vCPUs (AMD EPYC).", "r²SCAN single points that test a closed shell against spin-polarised states, in our DFT code (217 atoms): 907 s on 16 vCPUs (AMD EPYC).", "r²SCAN and HSE06 single points that test a closed shell against spin-polarised states, in our DFT code, 2 runs (65 atoms): 916 to 947 s each on 16 vCPUs (AMD EPYC).", "a stretch of the search, which is many r²SCAN relaxations and elastic bands, in our DFT code (217 atoms): 2,073 s on 32 vCPUs (AMD EPYC)."]}